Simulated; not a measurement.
{"formula": "CaLaSi", "space_group": "Pnma", "property": "Bader charges", "method": {"name": "r²SCAN, with Bader's analysis of the density", "program": "our DFT code", "known_error": "In our tests on over 100 crystals, our DFT code's and VASP's mean charges of an element differed by 0.01 e in the median, and by about 0.3 e at most, in perchlorates, where our DFT code's match a calculation with all the electrons."}, "notes": ["A Bader charge is not an oxidation state: in a salt it's usually smaller, and in an alloy it also counts how the atoms share the space.", "Our own script averages the atoms' charges, and gives any maximum of the density on a bond between two like atoms of a non-metal or metalloid to those atoms.", "Electrons between the atoms, as in an electride, count as an atom's unless the density has a maximum there.", "The remaining notes are on the crystal's structure and ground state.", "r²SCAN can give a metal moments that are too large, or that the real one lacks, and can choose the wrong order."], "values": {"mean_charges_e": {"Ca": 1.25, "La": 1.11, "Si": -2.36}, "mean_basin_volumes_Å3": {"Ca": 15.5, "La": 29.3, "Si": 41.7}}, "structure": {"cell": {"a": 8.036, "b": 4.565, "c": 9.43}, "sites": [["Ca", "4c", 0.1439, 0.25, 0.0637], ["La", "4c", 0.0305, 0.25, 0.6655], ["Si", "4c", 0.2608, 0.25, 0.3698]], "relaxed_in": "r²SCAN", "starting_structure": "a calculated one from the Alexandria database"}, "ground_state": {"method": "r²SCAN", "program": "our DFT code", "energy_above_hull_meV_per_atom": 56, "magnetic_order": "ferromagnetic"}, "run_times": {"this_property": ["Our DFT code, r²SCAN single point with Bader charges (12 atoms, 256 k-points, spin-polarised): 35 s on 16 vCPUs (AMD EPYC)."]}}